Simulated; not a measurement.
{"formula": "La2Ag2Au", "space_group": "Amm2", "property": "electric field gradients and quadrupole couplings", "method": {"name": "r²SCAN", "program": "dft", "known_error": "These runs use's own PAW data, which differ from the ground state's."}, "notes": ["The gradients are for atoms at rest. Vzz is the tensor's principal value of largest size. A coupling is the size of eQVzz/h, for the isotope's tabulated quadrupole moment Q (Stone, IAEA, INDC(NDS)-0833, 2021). A site's number counts its element's sites in the structure's order.", "Spin–orbit coupling is left out, which can move the gradients at and beside Au. In our tests it moved some heavy elements' by next to nothing, and Bi's in Bi₂Se₃ by over half."], "caution": "Some of these results are doubtful; see the notes after them.", "structure": {"cell": {"a": 3.877, "b": 4.435, "c": 15.087}, "sites": [["La", "2a", 0, 0, 0], ["La", "2a", 0, 0, 0.245], ["Ag", "2b", 0.5, 0, 0.43], ["Ag", "2b", 0.5, 0, 0.6217], ["Au", "2b", 0.5, 0, 0.8173]], "relaxed_in": "r²SCAN", "starting_structure": "a calculated one from the Alexandria database"}, "values": {"sites": {"La1": {"Vzz_1e21_V_per_m2": -4.66, "asymmetry": 0.48, "isotope": "139La", "quadrupole_coupling_size_MHz": 23.2, "highest_NQR_line_MHz": 4.85}, "La2": {"Vzz_1e21_V_per_m2": -6.73, "asymmetry": 0.77, "isotope": "139La", "quadrupole_coupling_size_MHz": 33.5, "highest_NQR_line_MHz": 6.74}, "Ag1": {"Vzz_1e21_V_per_m2": 11.2, "asymmetry": 0.8}, "Ag2": {"Vzz_1e21_V_per_m2": -9.27, "asymmetry": 0.39}, "Au": {"Vzz_1e21_V_per_m2": 25.7, "asymmetry": 0.85, "Vzz_axis": "along a", "isotope": "197Au", "quadrupole_coupling_size_MHz": 340, "highest_NQR_line_MHz": 189}}}, "ground_state": {"method": "r²SCAN", "program": "dft", "energy_above_hull_meV_per_atom": 65, "magnetic_order": "none"}, "notes_on_the_results": {"notes": ["By Löwdin's projections in the DFT code, Au's d orbitals hold 9.61 electrons, and dxy + dx²−y² − (dxz + dyz)/2 − dz² is −0.01, with z along the axis of Vzz. These counts move charge from anions to cations, so they compare only between sites with like neighbours, and to about 0.03 electron. A positive imbalance makes Vzz more positive, but uneven p orbitals, which aren't counted, often outweigh it.", "The gradient at Au is less sure than the known error says. Those of linear gold(I) were 11 to 38% too small, and those of square-planar gold(III) up to 1.9 mm/s off, most of all where the measured one is near zero.", "At La1, La2, Ag1 and Ag2, a coarser mesh of k-points may change the gradient by up to a quarter, or by 0.04 × 10²¹ V/m² where it is small.", "Where the asymmetry is near 1, Vzz's sign and axis say little."]}, "run_times": {"this_property": ["r²SCAN single point with electric field gradients (5 atoms, 3,072 k-points): 3.4 min on 4 vCPUs (Intel Xeon).", "r²SCAN single point with electric field gradients on a coarser k-mesh as a check (5 atoms, 1,500 k-points): 82 s on 4 vCPUs (Intel Xeon).", "r²SCAN single point (5 atoms, 672 k-points): 56 s on 4 vCPUs (AMD EPYC).", "Together these used 23 vCPU-minutes."]}}